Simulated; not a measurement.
{"series": "the passivants of one O vacancy (at O261, a vacancy of O) in a stack of SiO₂ on the polar faces of 4H-SiC (model 3), by the passivant", "what_changes": "the passivant", "about": "These values are gathered from the members' own records, and the series may have further members that aren't given here. A pair of members is compared in the methods that have both. The methods disagree on it if two put it in opposite orders, each by more than any stated margin, and it's otherwise too close to tell if one is within that margin. Signs are counted likewise. A percentage is null where the mean size is within the margin. Agreement between methods doesn't show that they're right.", "quantities": [{"quantity": "the binding energy against the free atoms or radicals, in eV, with the Fermi level at mid-gap in 4H-SiC", "methods_and_checks": ["Plane-wave PAW DFT, with waves that fade out about a cutoff of 510 eV and end at 561, the one k-point (¼, ¼, ¼) and 0.01 eV of Gaussian smearing. The meta-GGA r²SCAN and the screened hybrid HSE06 each relaxed all the atoms, at a fixed lattice. The learned potential PET-MAD proposed the forms. Each defect is in its lowest held charge, and a group such as OH is whole unless a note says otherwise. A layer's band edges are calculated apart, in the same functional on a k-mesh, and lined up by the potential at its inner atoms. They are the bulk material's, and lack a thin layer's confinement, though a monolayer's are those of the lone sheet. A crystal's have r²SCAN's shift from spin–orbit coupling, which nothing else has, and a glass's lie in the tails of its bands. Against 10 measured activation energies of H₂'s reaction with dangling bonds and of the H's loss, with zero-point terms, HSE06 was 0.35 eV off on average (16% of their size). That missed our marks, but beat predicting no change between like cases. The others' mean misses were: HISS 0.36 eV (17%), r²SCAN 0.39 eV (18%). At the Si and Ge of a channel, its barriers counted from H₂ in the gas were on average 0.33 eV too low (21%), and its energies to free an H atom 0.48 eV too high (18%). Some of the measured barriers count from H₂ dissolved in the oxide, which could move that first error by 0.1 eV (6%) either way. Those are all in Si, SiGe, SiC or SiO₂, and no other material's, passivant's or step's energy was checked. r²SCAN's anharmonic X–H stretches were on average 2.6% from 12 measured ones, some of them on free surfaces. That failed our check, as it did no better between like cases than predicting no change. Against 10 measured levels of dangling bonds at Si and SiC under SiO₂, HSE06 was 0.58 eV off on average (28% of the gap). That failed our check, as it did no better between like cases than predicting no change. On Si its +1/0 levels were on average 0.31 eV too low (28%), and its 0/−1 levels 0.13 eV too high (12%). On SiC those of a C adatom over a second-layer C, which may not be the measured centre, were 2.01 eV too high (62%). On the hollow site, which was tried afterwards, its +1/0 level was 0.43 eV too low (13%), and its 0/−1 level 0.92 eV too high (28%). Against 46 measured levels of main-group defects in bulk crystals, placed in the middle of such stacks' channels, HSE06 gave a value for 43, and was 0.13 eV off on average (7% of the gap). That missed our marks, but beat predicting no change between like cases. Against 24 measured levels of transition metals placed likewise, HSE06 was 0.18 eV off on average (13% of the gap). That passed our check. Against 9 measured levels in insulators, which are less surely assigned, HSE06 gave a value for 7, and was 0.54 eV off on average (8% of the insulator's calculated gap), mostly too low. That missed our marks, but beat predicting no change between like cases. Against 36 measured valence offsets at insulators, HSE06 was 0.73 eV off on average (36% of their size), mostly too low. That missed our marks, but beat predicting no change between like cases. HSE06's isotropic hyperfine couplings were a median of 22% from 9 measured ones. That missed our marks, but beat predicting no change between like cases. For SiO₂ on the polar faces of 4H-SiC (model 3), the HSE06 barrier for holes from 4H-SiC into amorphous SiO₂, at its (0001) face, is 0.30 eV (11%) under the median of 4 laboratories' measurements, which span 1.1 eV. For SiO₂ on the polar faces of 4H-SiC (model 3), the HSE06 barrier for electrons from the valence edge of 4H-SiC into amorphous SiO₂, at its (0001) face, is 1.05 eV (18%) under one laboratory's measurement."], "members": [{"member": "2 F", "HSE06": 9.81, "HISS": 10.14, "r²SCAN": 10.37}, {"member": "2 H", "HSE06": 4.91, "HISS": 5.09, "r²SCAN": 5.15}, {"member": "F", "note": "In HSE06's charge 0 the passivant has left the defect's own atoms, and bonds to Si175. In HSE06's charge −1 the passivant has left the defect's own atoms, and bonds to Si175. ", "HSE06": 4.29, "HISS": 4.58, "r²SCAN": 4.63}, {"member": "H", "note": "At mid-gap HSE06 has the charge 0 when bare, and +1 with the passivant. In HSE06's charge +3 the passivant has left the vacancy's neighbours, and bonds only to O233. That charge's energies and levels are those of the open vacancy with the passivant beside it. In HSE06's charge +2 the passivant has left the vacancy's neighbours, and bonds only to O233. That charge's energies and levels are those of the open vacancy with the passivant beside it. ", "HSE06": 1.61, "HISS": 1.72, "r²SCAN": 1.59}, {"member": "NH", "note": "In HSE06's charge +2 the group has come apart, as H282 has left it. In HSE06's charge +1 the group has come apart, as H282 has left it. In HSE06's charge −1 the group has come apart, as H282 has left it. In HSE06's charge −2 the group has come apart, as H282 has left it. With the passivant: In HSE06 these atoms have left their sites in the clean stack, by up to 2.1 Å: in charge +2, N281 and O265. The energies and levels of such a charge include that rearrangement. With the passivant: In charge +2 and −1 the atoms ended in different forms in HSE06 and r²SCAN, so part of their difference is one of structure. With the passivant: In HSE06's charge +2, +1 and −1 the defect's rebonding has left Si176 short of a bond, about 4 Å away and 0.8 Å into the 4H-SiC from interface 1, the Si face, (0001), of 4H-SiC under SiO₂. In charge −1 an unpaired electron is centred there. A carrier on such an atom counts as staying at the defect, but the place given and the model of the images don't follow it there. ", "HSE06": 5.17, "HISS": 5.32, "r²SCAN": 5.32}], "agreement": {"margin": 0.05, "all methods": {"on_each_member's_sign": {"agree": 5, "disagree": 0}, "on_each_pair's_order": {"agree": 10, "disagree": 0}}, "HISS against HSE06": {"on_each_member's_sign": {"agree": 5, "disagree": 0}, "on_each_pair's_order": {"agree": 10, "disagree": 0}, "mean_difference": 0.212, "mean_absolute_difference_as_percent_of_the_mean_size": 4.1, "mean_absolute_difference_in_changes_between_members_as_percent_of_their_mean_size": 3.4}, "r²SCAN against HSE06": {"on_each_member's_sign": {"agree": 5, "disagree": 0}, "on_each_pair's_order": {"agree": 10, "disagree": 0}, "mean_difference": 0.254, "mean_absolute_difference_as_percent_of_the_mean_size": 5.1, "mean_absolute_difference_in_changes_between_members_as_percent_of_their_mean_size": 7.8}}}, {"quantity": "the energy that passivation takes up, in eV, with atoms exchanged with their elements and the Fermi level at mid-gap in 4H-SiC", "methods_and_checks": ["Plane-wave PAW DFT, with waves that fade out about a cutoff of 510 eV and end at 561, the one k-point (¼, ¼, ¼) and 0.01 eV of Gaussian smearing. The meta-GGA r²SCAN and the screened hybrid HSE06 each relaxed all the atoms, at a fixed lattice. The learned potential PET-MAD proposed the forms. Each defect is in its lowest held charge, and a group such as OH is whole unless a note says otherwise. A layer's band edges are calculated apart, in the same functional on a k-mesh, and lined up by the potential at its inner atoms. They are the bulk material's, and lack a thin layer's confinement, though a monolayer's are those of the lone sheet. A crystal's have r²SCAN's shift from spin–orbit coupling, which nothing else has, and a glass's lie in the tails of its bands. Against 10 measured activation energies of H₂'s reaction with dangling bonds and of the H's loss, with zero-point terms, HSE06 was 0.35 eV off on average (16% of their size). That missed our marks, but beat predicting no change between like cases. The others' mean misses were: HISS 0.36 eV (17%), r²SCAN 0.39 eV (18%). At the Si and Ge of a channel, its barriers counted from H₂ in the gas were on average 0.33 eV too low (21%), and its energies to free an H atom 0.48 eV too high (18%). Some of the measured barriers count from H₂ dissolved in the oxide, which could move that first error by 0.1 eV (6%) either way. Those are all in Si, SiGe, SiC or SiO₂, and no other material's, passivant's or step's energy was checked. r²SCAN's anharmonic X–H stretches were on average 2.6% from 12 measured ones, some of them on free surfaces. That failed our check, as it did no better between like cases than predicting no change. Against 10 measured levels of dangling bonds at Si and SiC under SiO₂, HSE06 was 0.58 eV off on average (28% of the gap). That failed our check, as it did no better between like cases than predicting no change. On Si its +1/0 levels were on average 0.31 eV too low (28%), and its 0/−1 levels 0.13 eV too high (12%). On SiC those of a C adatom over a second-layer C, which may not be the measured centre, were 2.01 eV too high (62%). On the hollow site, which was tried afterwards, its +1/0 level was 0.43 eV too low (13%), and its 0/−1 level 0.92 eV too high (28%). Against 46 measured levels of main-group defects in bulk crystals, placed in the middle of such stacks' channels, HSE06 gave a value for 43, and was 0.13 eV off on average (7% of the gap). That missed our marks, but beat predicting no change between like cases. Against 24 measured levels of transition metals placed likewise, HSE06 was 0.18 eV off on average (13% of the gap). That passed our check. Against 9 measured levels in insulators, which are less surely assigned, HSE06 gave a value for 7, and was 0.54 eV off on average (8% of the insulator's calculated gap), mostly too low. That missed our marks, but beat predicting no change between like cases. Against 36 measured valence offsets at insulators, HSE06 was 0.73 eV off on average (36% of their size), mostly too low. That missed our marks, but beat predicting no change between like cases. HSE06's isotropic hyperfine couplings were a median of 22% from 9 measured ones. That missed our marks, but beat predicting no change between like cases. For SiO₂ on the polar faces of 4H-SiC (model 3), the HSE06 barrier for holes from 4H-SiC into amorphous SiO₂, at its (0001) face, is 0.30 eV (11%) under the median of 4 laboratories' measurements, which span 1.1 eV. For SiO₂ on the polar faces of 4H-SiC (model 3), the HSE06 barrier for electrons from the valence edge of 4H-SiC into amorphous SiO₂, at its (0001) face, is 1.05 eV (18%) under one laboratory's measurement."], "members": [{"member": "2 F", "HSE06": -8.25, "HISS": -8.84, "r²SCAN": -8.66}, {"member": "2 H", "HSE06": -0.38, "HISS": -0.56, "r²SCAN": -0.48}, {"member": "F", "note": "In HSE06's charge 0 the passivant has left the defect's own atoms, and bonds to Si175. In HSE06's charge −1 the passivant has left the defect's own atoms, and bonds to Si175. ", "HSE06": -3.51, "HISS": -3.93, "r²SCAN": -3.78}, {"member": "H", "note": "At mid-gap HSE06 has the charge 0 when bare, and +1 with the passivant. In HSE06's charge +3 the passivant has left the vacancy's neighbours, and bonds only to O233. That charge's energies and levels are those of the open vacancy with the passivant beside it. In HSE06's charge +2 the passivant has left the vacancy's neighbours, and bonds only to O233. That charge's energies and levels are those of the open vacancy with the passivant beside it. ", "HSE06": 0.66, "HISS": 0.54, "r²SCAN": 0.74}, {"member": "NH", "note": "In HSE06's charge +2 the group has come apart, as H282 has left it. In HSE06's charge +1 the group has come apart, as H282 has left it. In HSE06's charge −1 the group has come apart, as H282 has left it. In HSE06's charge −2 the group has come apart, as H282 has left it. With the passivant: In HSE06 these atoms have left their sites in the clean stack, by up to 2.1 Å: in charge +2, N281 and O265. The energies and levels of such a charge include that rearrangement. With the passivant: In charge +2 and −1 the atoms ended in different forms in HSE06 and r²SCAN, so part of their difference is one of structure. With the passivant: In HSE06's charge +2, +1 and −1 the defect's rebonding has left Si176 short of a bond, about 4 Å away and 0.8 Å into the 4H-SiC from interface 1, the Si face, (0001), of 4H-SiC under SiO₂. In charge −1 an unpaired electron is centred there. A carrier on such an atom counts as staying at the defect, but the place given and the model of the images don't follow it there. ", "HSE06": -1.7, "HISS": -2.01, "r²SCAN": -1.86}], "agreement": {"margin": 0.05, "all methods": {"on_each_member's_sign": {"agree": 5, "disagree": 0}, "on_each_pair's_order": {"agree": 10, "disagree": 0}}, "HISS against HSE06": {"on_each_member's_sign": {"agree": 5, "disagree": 0}, "on_each_pair's_order": {"agree": 10, "disagree": 0}, "mean_difference": -0.324, "mean_absolute_difference_as_percent_of_the_mean_size": 11.2, "mean_absolute_difference_in_changes_between_members_as_percent_of_their_mean_size": 5.6}, "r²SCAN against HSE06": {"on_each_member's_sign": {"agree": 5, "disagree": 0}, "on_each_pair's_order": {"agree": 10, "disagree": 0}, "mean_difference": -0.172, "mean_absolute_difference_as_percent_of_the_mean_size": 7.0, "mean_absolute_difference_in_changes_between_members_as_percent_of_their_mean_size": 5.5}}}, {"quantity": "the level +2/+1 with the passivant, in eV over the valence edge of 4H-SiC", "methods_and_checks": ["Plane-wave PAW DFT, with waves that fade out about a cutoff of 510 eV and end at 561, the one k-point (¼, ¼, ¼) and 0.01 eV of Gaussian smearing. The meta-GGA r²SCAN and the screened hybrid HSE06 each relaxed all the atoms, at a fixed lattice. The learned potential PET-MAD proposed the forms. Each defect is in its lowest held charge, and a group such as OH is whole unless a note says otherwise. A layer's band edges are calculated apart, in the same functional on a k-mesh, and lined up by the potential at its inner atoms. They are the bulk material's, and lack a thin layer's confinement, though a monolayer's are those of the lone sheet. A crystal's have r²SCAN's shift from spin–orbit coupling, which nothing else has, and a glass's lie in the tails of its bands. Against 10 measured activation energies of H₂'s reaction with dangling bonds and of the H's loss, with zero-point terms, HSE06 was 0.35 eV off on average (16% of their size). That missed our marks, but beat predicting no change between like cases. The others' mean misses were: HISS 0.36 eV (17%), r²SCAN 0.39 eV (18%). At the Si and Ge of a channel, its barriers counted from H₂ in the gas were on average 0.33 eV too low (21%), and its energies to free an H atom 0.48 eV too high (18%). Some of the measured barriers count from H₂ dissolved in the oxide, which could move that first error by 0.1 eV (6%) either way. Those are all in Si, SiGe, SiC or SiO₂, and no other material's, passivant's or step's energy was checked. r²SCAN's anharmonic X–H stretches were on average 2.6% from 12 measured ones, some of them on free surfaces. That failed our check, as it did no better between like cases than predicting no change. Against 10 measured levels of dangling bonds at Si and SiC under SiO₂, HSE06 was 0.58 eV off on average (28% of the gap). That failed our check, as it did no better between like cases than predicting no change. On Si its +1/0 levels were on average 0.31 eV too low (28%), and its 0/−1 levels 0.13 eV too high (12%). On SiC those of a C adatom over a second-layer C, which may not be the measured centre, were 2.01 eV too high (62%). On the hollow site, which was tried afterwards, its +1/0 level was 0.43 eV too low (13%), and its 0/−1 level 0.92 eV too high (28%). Against 46 measured levels of main-group defects in bulk crystals, placed in the middle of such stacks' channels, HSE06 gave a value for 43, and was 0.13 eV off on average (7% of the gap). That missed our marks, but beat predicting no change between like cases. Against 24 measured levels of transition metals placed likewise, HSE06 was 0.18 eV off on average (13% of the gap). That passed our check. Against 9 measured levels in insulators, which are less surely assigned, HSE06 gave a value for 7, and was 0.54 eV off on average (8% of the insulator's calculated gap), mostly too low. That missed our marks, but beat predicting no change between like cases. Against 36 measured valence offsets at insulators, HSE06 was 0.73 eV off on average (36% of their size), mostly too low. That missed our marks, but beat predicting no change between like cases. HSE06's isotropic hyperfine couplings were a median of 22% from 9 measured ones. That missed our marks, but beat predicting no change between like cases. For SiO₂ on the polar faces of 4H-SiC (model 3), the HSE06 barrier for holes from 4H-SiC into amorphous SiO₂, at its (0001) face, is 0.30 eV (11%) under the median of 4 laboratories' measurements, which span 1.1 eV. For SiO₂ on the polar faces of 4H-SiC (model 3), the HSE06 barrier for electrons from the valence edge of 4H-SiC into amorphous SiO₂, at its (0001) face, is 1.05 eV (18%) under one laboratory's measurement."], "members": [{"member": "2 H", "note": "In HSE06 these two charges are never the lowest together. ", "HSE06": 1.38, "HISS": 1.64, "TASK": 1.08, "r²SCAN": 0.93}, {"member": "H", "note": "In HSE06 these two charges are never the lowest together. In HSE06's charge +3 the passivant has left the vacancy's neighbours, and bonds only to O233. That charge's energies and levels are those of the open vacancy with the passivant beside it. In HSE06's charge +2 the passivant has left the vacancy's neighbours, and bonds only to O233. That charge's energies and levels are those of the open vacancy with the passivant beside it. ", "HSE06": -1.15, "HISS": -1.06, "TASK": -1.84}, {"member": "NH", "note": "In HSE06 these two charges are never the lowest together. In HSE06's charge +2 the group has come apart, as H282 has left it. In HSE06's charge +1 the group has come apart, as H282 has left it. In HSE06's charge −1 the group has come apart, as H282 has left it. In HSE06's charge −2 the group has come apart, as H282 has left it. With the passivant: In HSE06 these atoms have left their sites in the clean stack, by up to 2.1 Å: in charge +2, N281 and O265. The energies and levels of such a charge include that rearrangement. With the passivant: In charge +2 and −1 the atoms ended in different forms in HSE06 and r²SCAN, so part of their difference is one of structure. With the passivant: In HSE06's charge +2, +1 and −1 the defect's rebonding has left Si176 short of a bond, about 4 Å away and 0.8 Å into the 4H-SiC from interface 1, the Si face, (0001), of 4H-SiC under SiO₂. In charge −1 an unpaired electron is centred there. A carrier on such an atom counts as staying at the defect, but the place given and the model of the images don't follow it there. ", "HSE06": 0.13, "HISS": 0.36, "TASK": -0.83, "r²SCAN": -0.6}], "agreement": {"margin": 0.05, "HISS against HSE06": {"on_each_member's_sign": {"agree": 3, "disagree": 0}, "on_each_pair's_order": {"agree": 3, "disagree": 0}, "mean_difference": 0.193, "mean_absolute_difference_as_percent_of_the_mean_size": 21.8, "mean_absolute_difference_in_changes_between_members_as_percent_of_their_mean_size": 6.7}, "TASK against HSE06": {"on_each_member's_sign": {"agree": 2, "disagree": 1}, "on_each_pair's_order": {"agree": 3, "disagree": 0}, "mean_difference": -0.65, "mean_absolute_difference_as_percent_of_the_mean_size": 73.3, "mean_absolute_difference_in_changes_between_members_as_percent_of_their_mean_size": 26.1}, "r²SCAN against HSE06": {"on_each_member's_sign": {"agree": 1, "disagree": 1}, "on_each_pair's_order": {"agree": 1, "disagree": 0}, "mean_difference": -0.59, "mean_absolute_difference_as_percent_of_the_mean_size": 78.1, "mean_absolute_difference_in_changes_between_members_as_percent_of_their_mean_size": 22.4}}}, {"quantity": "the level +2/0 with the passivant, in eV over the valence edge of 4H-SiC", "methods_and_checks": ["Plane-wave PAW DFT, with waves that fade out about a cutoff of 510 eV and end at 561, the one k-point (¼, ¼, ¼) and 0.01 eV of Gaussian smearing. The meta-GGA r²SCAN and the screened hybrid HSE06 each relaxed all the atoms, at a fixed lattice. The learned potential PET-MAD proposed the forms. Each defect is in its lowest held charge, and a group such as OH is whole unless a note says otherwise. A layer's band edges are calculated apart, in the same functional on a k-mesh, and lined up by the potential at its inner atoms. They are the bulk material's, and lack a thin layer's confinement, though a monolayer's are those of the lone sheet. A crystal's have r²SCAN's shift from spin–orbit coupling, which nothing else has, and a glass's lie in the tails of its bands. Against 10 measured activation energies of H₂'s reaction with dangling bonds and of the H's loss, with zero-point terms, HSE06 was 0.35 eV off on average (16% of their size). That missed our marks, but beat predicting no change between like cases. The others' mean misses were: HISS 0.36 eV (17%), r²SCAN 0.39 eV (18%). At the Si and Ge of a channel, its barriers counted from H₂ in the gas were on average 0.33 eV too low (21%), and its energies to free an H atom 0.48 eV too high (18%). Some of the measured barriers count from H₂ dissolved in the oxide, which could move that first error by 0.1 eV (6%) either way. Those are all in Si, SiGe, SiC or SiO₂, and no other material's, passivant's or step's energy was checked. r²SCAN's anharmonic X–H stretches were on average 2.6% from 12 measured ones, some of them on free surfaces. That failed our check, as it did no better between like cases than predicting no change. Against 10 measured levels of dangling bonds at Si and SiC under SiO₂, HSE06 was 0.58 eV off on average (28% of the gap). That failed our check, as it did no better between like cases than predicting no change. On Si its +1/0 levels were on average 0.31 eV too low (28%), and its 0/−1 levels 0.13 eV too high (12%). On SiC those of a C adatom over a second-layer C, which may not be the measured centre, were 2.01 eV too high (62%). On the hollow site, which was tried afterwards, its +1/0 level was 0.43 eV too low (13%), and its 0/−1 level 0.92 eV too high (28%). Against 46 measured levels of main-group defects in bulk crystals, placed in the middle of such stacks' channels, HSE06 gave a value for 43, and was 0.13 eV off on average (7% of the gap). That missed our marks, but beat predicting no change between like cases. Against 24 measured levels of transition metals placed likewise, HSE06 was 0.18 eV off on average (13% of the gap). That passed our check. Against 9 measured levels in insulators, which are less surely assigned, HSE06 gave a value for 7, and was 0.54 eV off on average (8% of the insulator's calculated gap), mostly too low. That missed our marks, but beat predicting no change between like cases. Against 36 measured valence offsets at insulators, HSE06 was 0.73 eV off on average (36% of their size), mostly too low. That missed our marks, but beat predicting no change between like cases. HSE06's isotropic hyperfine couplings were a median of 22% from 9 measured ones. That missed our marks, but beat predicting no change between like cases. For SiO₂ on the polar faces of 4H-SiC (model 3), the HSE06 barrier for holes from 4H-SiC into amorphous SiO₂, at its (0001) face, is 0.30 eV (11%) under the median of 4 laboratories' measurements, which span 1.1 eV. For SiO₂ on the polar faces of 4H-SiC (model 3), the HSE06 barrier for electrons from the valence edge of 4H-SiC into amorphous SiO₂, at its (0001) face, is 1.05 eV (18%) under one laboratory's measurement."], "members": [{"member": "2 H", "HSE06": 0.87, "HISS": 1.13, "TASK": 0.42, "r²SCAN": 0.42}, {"member": "NH", "note": "In HSE06's charge +2 the group has come apart, as H282 has left it. In HSE06's charge +1 the group has come apart, as H282 has left it. In HSE06's charge −1 the group has come apart, as H282 has left it. In HSE06's charge −2 the group has come apart, as H282 has left it. With the passivant: In HSE06 these atoms have left their sites in the clean stack, by up to 2.1 Å: in charge +2, N281 and O265. The energies and levels of such a charge include that rearrangement. With the passivant: In charge +2 and −1 the atoms ended in different forms in HSE06 and r²SCAN, so part of their difference is one of structure. With the passivant: In HSE06's charge +2, +1 and −1 the defect's rebonding has left Si176 short of a bond, about 4 Å away and 0.8 Å into the 4H-SiC from interface 1, the Si face, (0001), of 4H-SiC under SiO₂. In charge −1 an unpaired electron is centred there. A carrier on such an atom counts as staying at the defect, but the place given and the model of the images don't follow it there. ", "HSE06": -0.32, "HISS": -0.01, "TASK": -1.03, "r²SCAN": -0.83}], "agreement": {"margin": 0.05, "HISS against HSE06": {"on_each_member's_sign": {"agree": 1, "disagree": 0, "too_close_to_tell": 1}, "on_each_pair's_order": {"agree": 1, "disagree": 0}, "mean_difference": 0.285, "mean_absolute_difference_as_percent_of_the_mean_size": 47.9, "mean_absolute_difference_in_changes_between_members_as_percent_of_their_mean_size": 4.2}, "TASK against HSE06": {"on_each_member's_sign": {"agree": 2, "disagree": 0}, "on_each_pair's_order": {"agree": 1, "disagree": 0}, "mean_difference": -0.58, "mean_absolute_difference_as_percent_of_the_mean_size": 97.5, "mean_absolute_difference_in_changes_between_members_as_percent_of_their_mean_size": 21.8}, "r²SCAN against HSE06": {"on_each_member's_sign": {"agree": 2, "disagree": 0}, "on_each_pair's_order": {"agree": 1, "disagree": 0}, "mean_difference": -0.48, "mean_absolute_difference_as_percent_of_the_mean_size": 80.7, "mean_absolute_difference_in_changes_between_members_as_percent_of_their_mean_size": 5.0}}}, {"quantity": "the level +1/0 with the passivant, in eV over the valence edge of 4H-SiC", "methods_and_checks": ["Plane-wave PAW DFT, with waves that fade out about a cutoff of 510 eV and end at 561, the one k-point (¼, ¼, ¼) and 0.01 eV of Gaussian smearing. The meta-GGA r²SCAN and the screened hybrid HSE06 each relaxed all the atoms, at a fixed lattice. The learned potential PET-MAD proposed the forms. Each defect is in its lowest held charge, and a group such as OH is whole unless a note says otherwise. A layer's band edges are calculated apart, in the same functional on a k-mesh, and lined up by the potential at its inner atoms. They are the bulk material's, and lack a thin layer's confinement, though a monolayer's are those of the lone sheet. A crystal's have r²SCAN's shift from spin–orbit coupling, which nothing else has, and a glass's lie in the tails of its bands. Against 10 measured activation energies of H₂'s reaction with dangling bonds and of the H's loss, with zero-point terms, HSE06 was 0.35 eV off on average (16% of their size). That missed our marks, but beat predicting no change between like cases. The others' mean misses were: HISS 0.36 eV (17%), r²SCAN 0.39 eV (18%). At the Si and Ge of a channel, its barriers counted from H₂ in the gas were on average 0.33 eV too low (21%), and its energies to free an H atom 0.48 eV too high (18%). Some of the measured barriers count from H₂ dissolved in the oxide, which could move that first error by 0.1 eV (6%) either way. Those are all in Si, SiGe, SiC or SiO₂, and no other material's, passivant's or step's energy was checked. r²SCAN's anharmonic X–H stretches were on average 2.6% from 12 measured ones, some of them on free surfaces. That failed our check, as it did no better between like cases than predicting no change. Against 10 measured levels of dangling bonds at Si and SiC under SiO₂, HSE06 was 0.58 eV off on average (28% of the gap). That failed our check, as it did no better between like cases than predicting no change. On Si its +1/0 levels were on average 0.31 eV too low (28%), and its 0/−1 levels 0.13 eV too high (12%). On SiC those of a C adatom over a second-layer C, which may not be the measured centre, were 2.01 eV too high (62%). On the hollow site, which was tried afterwards, its +1/0 level was 0.43 eV too low (13%), and its 0/−1 level 0.92 eV too high (28%). Against 46 measured levels of main-group defects in bulk crystals, placed in the middle of such stacks' channels, HSE06 gave a value for 43, and was 0.13 eV off on average (7% of the gap). That missed our marks, but beat predicting no change between like cases. Against 24 measured levels of transition metals placed likewise, HSE06 was 0.18 eV off on average (13% of the gap). That passed our check. Against 9 measured levels in insulators, which are less surely assigned, HSE06 gave a value for 7, and was 0.54 eV off on average (8% of the insulator's calculated gap), mostly too low. That missed our marks, but beat predicting no change between like cases. Against 36 measured valence offsets at insulators, HSE06 was 0.73 eV off on average (36% of their size), mostly too low. That missed our marks, but beat predicting no change between like cases. HSE06's isotropic hyperfine couplings were a median of 22% from 9 measured ones. That missed our marks, but beat predicting no change between like cases. For SiO₂ on the polar faces of 4H-SiC (model 3), the HSE06 barrier for holes from 4H-SiC into amorphous SiO₂, at its (0001) face, is 0.30 eV (11%) under the median of 4 laboratories' measurements, which span 1.1 eV. For SiO₂ on the polar faces of 4H-SiC (model 3), the HSE06 barrier for electrons from the valence edge of 4H-SiC into amorphous SiO₂, at its (0001) face, is 1.05 eV (18%) under one laboratory's measurement."], "members": [{"member": "2 H", "note": "In HSE06 these two charges are never the lowest together. ", "HSE06": 0.36, "HISS": 0.62, "TASK": -0.24, "r²SCAN": -0.09}, {"member": "F", "note": "In HSE06's charge 0 the passivant has left the defect's own atoms, and bonds to Si175. In HSE06's charge −1 the passivant has left the defect's own atoms, and bonds to Si175. ", "HSE06": 1.41, "HISS": 1.57, "TASK": 1.41, "r²SCAN": 0.94}, {"member": "H", "note": "In HSE06's charge +3 the passivant has left the vacancy's neighbours, and bonds only to O233. That charge's energies and levels are those of the open vacancy with the passivant beside it. In HSE06's charge +2 the passivant has left the vacancy's neighbours, and bonds only to O233. That charge's energies and levels are those of the open vacancy with the passivant beside it. ", "HSE06": 1.87, "HISS": 2.17, "TASK": 1.45, "r²SCAN": 1.39}, {"member": "NH", "note": "In HSE06 these two charges are never the lowest together. In HSE06's charge +2 the group has come apart, as H282 has left it. In HSE06's charge +1 the group has come apart, as H282 has left it. In HSE06's charge −1 the group has come apart, as H282 has left it. In HSE06's charge −2 the group has come apart, as H282 has left it. With the passivant: In HSE06 these atoms have left their sites in the clean stack, by up to 2.1 Å: in charge +2, N281 and O265. The energies and levels of such a charge include that rearrangement. With the passivant: In charge +2 and −1 the atoms ended in different forms in HSE06 and r²SCAN, so part of their difference is one of structure. With the passivant: In HSE06's charge +2, +1 and −1 the defect's rebonding has left Si176 short of a bond, about 4 Å away and 0.8 Å into the 4H-SiC from interface 1, the Si face, (0001), of 4H-SiC under SiO₂. In charge −1 an unpaired electron is centred there. A carrier on such an atom counts as staying at the defect, but the place given and the model of the images don't follow it there. ", "HSE06": -0.76, "HISS": -0.39, "TASK": -1.23, "r²SCAN": -1.06}], "agreement": {"margin": 0.05, "HISS against HSE06": {"on_each_member's_sign": {"agree": 4, "disagree": 0}, "on_each_pair's_order": {"agree": 6, "disagree": 0}, "mean_difference": 0.272, "mean_absolute_difference_as_percent_of_the_mean_size": 24.8, "mean_absolute_difference_in_changes_between_members_as_percent_of_their_mean_size": 7.5}, "TASK against HSE06": {"on_each_member's_sign": {"agree": 3, "disagree": 1}, "on_each_pair's_order": {"agree": 5, "disagree": 0, "too_close_to_tell": 1}, "mean_difference": -0.373, "mean_absolute_difference_as_percent_of_the_mean_size": 33.9, "mean_absolute_difference_in_changes_between_members_as_percent_of_their_mean_size": 20.7}, "r²SCAN against HSE06": {"on_each_member's_sign": {"agree": 3, "disagree": 1}, "on_each_pair's_order": {"agree": 6, "disagree": 0}, "mean_difference": -0.425, "mean_absolute_difference_as_percent_of_the_mean_size": 38.6, "mean_absolute_difference_in_changes_between_members_as_percent_of_their_mean_size": 6.3}}}, {"quantity": "the level 0/−1 with the passivant, in eV over the valence edge of 4H-SiC", "methods_and_checks": ["Plane-wave PAW DFT, with waves that fade out about a cutoff of 510 eV and end at 561, the one k-point (¼, ¼, ¼) and 0.01 eV of Gaussian smearing. The meta-GGA r²SCAN and the screened hybrid HSE06 each relaxed all the atoms, at a fixed lattice. The learned potential PET-MAD proposed the forms. Each defect is in its lowest held charge, and a group such as OH is whole unless a note says otherwise. A layer's band edges are calculated apart, in the same functional on a k-mesh, and lined up by the potential at its inner atoms. They are the bulk material's, and lack a thin layer's confinement, though a monolayer's are those of the lone sheet. A crystal's have r²SCAN's shift from spin–orbit coupling, which nothing else has, and a glass's lie in the tails of its bands. Against 10 measured activation energies of H₂'s reaction with dangling bonds and of the H's loss, with zero-point terms, HSE06 was 0.35 eV off on average (16% of their size). That missed our marks, but beat predicting no change between like cases. The others' mean misses were: HISS 0.36 eV (17%), r²SCAN 0.39 eV (18%). At the Si and Ge of a channel, its barriers counted from H₂ in the gas were on average 0.33 eV too low (21%), and its energies to free an H atom 0.48 eV too high (18%). Some of the measured barriers count from H₂ dissolved in the oxide, which could move that first error by 0.1 eV (6%) either way. Those are all in Si, SiGe, SiC or SiO₂, and no other material's, passivant's or step's energy was checked. r²SCAN's anharmonic X–H stretches were on average 2.6% from 12 measured ones, some of them on free surfaces. That failed our check, as it did no better between like cases than predicting no change. Against 10 measured levels of dangling bonds at Si and SiC under SiO₂, HSE06 was 0.58 eV off on average (28% of the gap). That failed our check, as it did no better between like cases than predicting no change. On Si its +1/0 levels were on average 0.31 eV too low (28%), and its 0/−1 levels 0.13 eV too high (12%). On SiC those of a C adatom over a second-layer C, which may not be the measured centre, were 2.01 eV too high (62%). On the hollow site, which was tried afterwards, its +1/0 level was 0.43 eV too low (13%), and its 0/−1 level 0.92 eV too high (28%). Against 46 measured levels of main-group defects in bulk crystals, placed in the middle of such stacks' channels, HSE06 gave a value for 43, and was 0.13 eV off on average (7% of the gap). That missed our marks, but beat predicting no change between like cases. Against 24 measured levels of transition metals placed likewise, HSE06 was 0.18 eV off on average (13% of the gap). That passed our check. Against 9 measured levels in insulators, which are less surely assigned, HSE06 gave a value for 7, and was 0.54 eV off on average (8% of the insulator's calculated gap), mostly too low. That missed our marks, but beat predicting no change between like cases. Against 36 measured valence offsets at insulators, HSE06 was 0.73 eV off on average (36% of their size), mostly too low. That missed our marks, but beat predicting no change between like cases. HSE06's isotropic hyperfine couplings were a median of 22% from 9 measured ones. That missed our marks, but beat predicting no change between like cases. For SiO₂ on the polar faces of 4H-SiC (model 3), the HSE06 barrier for holes from 4H-SiC into amorphous SiO₂, at its (0001) face, is 0.30 eV (11%) under the median of 4 laboratories' measurements, which span 1.1 eV. For SiO₂ on the polar faces of 4H-SiC (model 3), the HSE06 barrier for electrons from the valence edge of 4H-SiC into amorphous SiO₂, at its (0001) face, is 1.05 eV (18%) under one laboratory's measurement."], "members": [{"member": "2 H", "HSE06": 3.5, "HISS": 3.95, "TASK": 3.27, "r²SCAN": 2.97}, {"member": "F", "note": "In HSE06's charge 0 the passivant has left the defect's own atoms, and bonds to Si175. In HSE06's charge −1 the passivant has left the defect's own atoms, and bonds to Si175. ", "HSE06": 2.26, "HISS": 2.79, "TASK": 2.0, "r²SCAN": 1.89}, {"member": "H", "note": "In HSE06's charge +3 the passivant has left the vacancy's neighbours, and bonds only to O233. That charge's energies and levels are those of the open vacancy with the passivant beside it. In HSE06's charge +2 the passivant has left the vacancy's neighbours, and bonds only to O233. That charge's energies and levels are those of the open vacancy with the passivant beside it. ", "HSE06": 2.84, "HISS": 3.34, "TASK": 2.67, "r²SCAN": 2.47}, {"member": "NH", "note": "In HSE06 these two charges are never the lowest together. In HSE06's charge +2 the group has come apart, as H282 has left it. In HSE06's charge +1 the group has come apart, as H282 has left it. In HSE06's charge −1 the group has come apart, as H282 has left it. In HSE06's charge −2 the group has come apart, as H282 has left it. With the passivant: In HSE06 these atoms have left their sites in the clean stack, by up to 2.1 Å: in charge +2, N281 and O265. The energies and levels of such a charge include that rearrangement. With the passivant: In charge +2 and −1 the atoms ended in different forms in HSE06 and r²SCAN, so part of their difference is one of structure. With the passivant: In HSE06's charge +2, +1 and −1 the defect's rebonding has left Si176 short of a bond, about 4 Å away and 0.8 Å into the 4H-SiC from interface 1, the Si face, (0001), of 4H-SiC under SiO₂. In charge −1 an unpaired electron is centred there. A carrier on such an atom counts as staying at the defect, but the place given and the model of the images don't follow it there. ", "HSE06": 3.55, "HISS": 3.98, "TASK": 3.22, "r²SCAN": 3.04}], "agreement": {"margin": 0.05, "HISS against HSE06": {"on_each_member's_sign": {"agree": 4, "disagree": 0}, "on_each_pair's_order": {"agree": 5, "disagree": 0, "too_close_to_tell": 1}, "mean_difference": 0.478, "mean_absolute_difference_as_percent_of_the_mean_size": 15.7, "mean_absolute_difference_in_changes_between_members_as_percent_of_their_mean_size": 7.7}, "TASK against HSE06": {"on_each_member's_sign": {"agree": 4, "disagree": 0}, "on_each_pair's_order": {"agree": 5, "disagree": 0, "too_close_to_tell": 1}, "mean_difference": -0.247, "mean_absolute_difference_as_percent_of_the_mean_size": 8.1, "mean_absolute_difference_in_changes_between_members_as_percent_of_their_mean_size": 11.3}, "r²SCAN against HSE06": {"on_each_member's_sign": {"agree": 4, "disagree": 0}, "on_each_pair's_order": {"agree": 5, "disagree": 0, "too_close_to_tell": 1}, "mean_difference": -0.445, "mean_absolute_difference_as_percent_of_the_mean_size": 14.7, "mean_absolute_difference_in_changes_between_members_as_percent_of_their_mean_size": 13.7}}}]}